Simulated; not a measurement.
{"formula": "Rb2CuPS4", "space_group": "Fddd", "property": "orbital make-up of the electronic states", "method": {"name": "r²SCAN+rVV10, with Löwdin's projections of the states", "program": "our DFT code", "known_error": "In our tests on 61 crystals, our DFT code and VASP agreed within 0.05 eV on a centre and 1 point on a share nine times in ten, but another choice of orbitals often changes a share by 10 to 60% of itself, and typically moves a centre by 0.1 eV, or by 0.3 for an early metal's d and 0.7 for a metal's p."}, "notes": ["Our DFT code projects the states on free atoms' orbitals, made orthogonal by Löwdin's method, and our own script averages over energy, so counts and shares are approximate.", "A shell's centre is the mean energy of the middle 80% of its filled states, over all its element's atoms, and its marks are the means around their 10% and 90% points. Its count includes its share of the bonds, so a formally empty shell has one too.", "Energies are from the valence-band top, and states are counted down to −12 eV, or −17 for Rb 4p, P 3p and S 3p. A shell may have gaps between its marks, so its centre is a mean and needn't be a level. Weight in a distant band can pull a mark far out, and the centre too.", "The shares of the highest filled and the lowest empty state are means over any states that are degenerate with them. Those within 0.3 eV can differ, since a flatter band nearby can outweigh that state.", "These states are calculated without spin–orbit coupling, which would split Rb 4p.", "The remaining notes are on the crystal's structure and ground state.", "r²SCAN+rVV10 puts Cu's and Ag's filled d levels too high, so such a compound's gap is typically 0.6 to 1.1 eV too narrow, and can close."], "caution": "Some of these results are doubtful; see the notes after them.", "values": {"filled_shells": {"Rb 4p": {"electrons_per_atom": 6.0, "centre_eV": -11.57, "lower_mark_eV": -11.7, "upper_mark_eV": -11.5}, "Cu 3d": {"electrons_per_atom": 9.8, "centre_eV": -1.51, "lower_mark_eV": -3.2, "upper_mark_eV": -0.3}, "P 3p": {"electrons_per_atom": 2.8, "centre_eV": null, "lower_mark_eV": null, "upper_mark_eV": -5.7}, "S 3p": {"electrons_per_atom": 4.8, "centre_eV": -3.37, "lower_mark_eV": -6.5, "upper_mark_eV": -0.8}}, "shares_within_0.3_eV_of_the_valence_band_top_percent": {"S 3p": 48, "Cu 3d": 48, "the rest": 3}, "shares_within_0.3_eV_of_the_conduction_band_bottom_percent": {"S 3p": 45, "Cu 3d": 1, "P 3p": 1, "the rest": 53}, "shares_of_the_highest_filled_state_percent": {"S 3p": 55, "Cu 3d": 42, "P 3p": 1, "the rest": 2}, "shares_of_the_lowest_empty_state_percent": {"S 3p": 48, "Cu 3d": 1, "the rest": 51}}, "structure": {"origin_choice": 2, "cell": {"a": 5.747, "b": 12.62, "c": 23.183}, "sites": [["Rb", "16g", 0.125, 0.125, 0.302], ["Cu", "8a", 0.125, 0.125, 0.125], ["P", "8b", 0.125, 0.125, 0.625], ["S", "32h", 0.0877, 0.2819, 0.8249]], "relaxed_in": "r²SCAN+rVV10", "starting_structure": "a calculated one from the Alexandria database"}, "ground_state": {"method": "r²SCAN+rVV10", "program": "our DFT code", "energy_above_hull_meV_per_atom": 68, "magnetic_order": "none"}, "notes_on_the_results": {"notes": ["Part of P 3p lies far down, among the s bands, which pull its lower mark down to −13.9 eV, and can pull its centre too, which comes out at −8.70 eV, so neither is given as a value.", "The highest energy at which Rb 4p holds most of the states is −11.39 eV, and the next band begins 2.05 eV above that.", "The rest of the states lies in shells that aren't named, such as most elements' outer s, or in no orbital, as between the atoms. At the conduction-band bottom it is so large that the named shells are a poor description. Most metals' empty p shells aren't projected on, so their neighbours' counts and shares take in part of that weight."]}, "run_times": {"this_property": ["Our DFT code, r²SCAN+rVV10 single point with density of states (16 atoms, 5×5×5 k-mesh, 11×11×11 k-mesh for the density of states): 83 s on 16 vCPUs (Intel Xeon)."]}}